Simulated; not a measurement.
{"material": "amorphous Hf₅₉Al₄₁ oxynitride with 46% N", "nominal_atomic_percent": {"Al": 16.67, "Hf": 23.99, "N": 27.3, "O": 32.04}, "how_its_cells_were_made": "The learned potential PET-MAD-S 1.6 cooled 6 melts of about 98 atoms (starting temperature 4300 to 4500 K) at 95 to 99 K/ps, with its pressure corrected to DFT's, to 45% of their starting temperature, and then to 300 K in a few ps. VASP, in r²SCAN+rVV10 without spin, then relaxed each glass's atoms and volume at 0 K. Springs kept the hot anions from pairing. So fast a quench leaves more disorder than a real glass has, and the composition may really crystallise or unmix.", "cell": "Number 5 of 6. One cell's values scatter about the glass's.", "atoms_in_the_cell": {"Al": 17, "Hf": 24, "N": 27, "O": 33}, "structure": {"method": "A learned potential's quench, last relaxed in r²SCAN+rVV10 by our DFT code.", "cubic_cell_side_angstrom": 10.682, "positions_angstrom": {"Al": [[5.88, 7.42, 6.41], [8.46, 10.35, 1.6], [5.75, 3.86, 5.34], [8.3, 4.8, 6.52], [2.9, 8.23, 0.67], [2.14, 5.2, 10.6], [2.7, 2.32, 10.17], [1.57, 2.5, 4.36], [4.57, 5.96, 0.39], [8.52, 1.31, 10.18], [7.32, 8.81, 4.13], [10.11, 3.66, 5.01], [9.09, 8.66, 9.48], [4.85, 8.55, 9.38], [9.6, 6.05, 0.51], [1.59, 8.89, 8.41], [9.56, 2.44, 2.58]], "Hf": [[9.52, 0.22, 4.75], [10.5, 8.2, 3.23], [8.91, 7.68, 6.24], [5.47, 9.21, 1.77], [0.21, 10.35, 0.34], [5.31, 0.78, 10.38], [1.55, 9.22, 5.56], [6.02, 3.09, 8.26], [2.77, 10.36, 2.69], [3.41, 6.66, 7.89], [7.22, 6.19, 8.8], [7.61, 5.82, 3.39], [6.43, 1.43, 2.81], [0.22, 1.45, 7.56], [4.31, 6.6, 3.58], [4.08, 3.47, 2.28], [2.94, 3.23, 7.48], [4.21, 1.08, 5.14], [0.13, 2.9, 0.15], [1.37, 5.42, 2.67], [7.06, 10.42, 7.3], [6.92, 3.94, 0.8], [1.24, 6.06, 5.73], [0.03, 4.7, 8.19]], "N": [[2.78, 6.41, 1.18], [7.34, 6.34, 6.67], [8.64, 7.45, 4.06], [1.52, 7.19, 3.99], [10.1, 6.0, 6.57], [1.32, 2.85, 8.83], [0.28, 5.07, 10.24], [6.77, 8.98, 5.85], [10.2, 9.08, 5.33], [2.04, 5.08, 7.35], [1.03, 4.34, 4.49], [5.21, 2.6, 4.1], [8.6, 7.04, 10.03], [1.88, 7.79, 6.95], [2.52, 3.61, 0.82], [3.0, 8.27, 9.4], [10.38, 2.01, 4.21], [5.39, 7.28, 8.19], [6.73, 0.01, 1.09], [4.19, 2.21, 9.06], [2.41, 1.99, 5.96], [9.65, 1.14, 1.27], [6.23, 4.58, 9.65], [5.4, 5.13, 1.82], [7.96, 10.47, 3.49], [5.51, 2.37, 1.17], [4.02, 10.17, 0.65]], "O": [[7.09, 1.5, 9.08], [5.76, 9.97, 8.92], [10.08, 1.24, 9.31], [8.69, 3.09, 10.6], [1.28, 10.38, 7.36], [5.59, 0.97, 6.57], [4.31, 7.02, 5.59], [2.72, 1.75, 3.19], [4.97, 0.01, 3.29], [9.7, 9.11, 1.63], [1.56, 1.16, 0.24], [3.3, 4.9, 3.53], [1.59, 9.23, 1.33], [8.65, 4.68, 8.29], [8.47, 8.9, 7.87], [7.09, 3.46, 6.48], [4.7, 3.98, 6.81], [10.17, 3.2, 6.74], [5.22, 7.68, 0.27], [8.71, 10.15, 10.32], [8.65, 4.58, 4.7], [6.22, 7.74, 3.14], [10.54, 6.57, 1.94], [10.65, 3.72, 2.0], [0.19, 8.97, 9.47], [8.25, 5.37, 1.55], [7.85, 2.87, 2.64], [3.16, 10.06, 4.77], [0.87, 10.14, 3.59], [3.58, 5.47, 9.57], [8.91, 0.67, 6.62], [3.71, 8.42, 2.6], [5.94, 5.37, 4.44]]}}, "density": {"method": "The volume that VASP's r²SCAN+rVV10 gave after the learned potential's quench.", "known_error": "It was 4% from the measured density (root mean square) in 45 oxide glasses and dense films.", "g_per_cm3": 7.69}, "thermal_conductivity": {"method": "Calculated by the harmonic theory of Allen and Feldman, in r²SCAN+rVV10 without spin, by our plane-wave PAW DFT code. That relaxed the cell's atoms again at its volume, to 0.003 eV/Å, and found its force constants by perturbation theory, at 500 eV and Γ. They were interpolated to 4×4×4 wavevectors, with the long-ranged forces of the Born charges. A mode's diffusivity sums its couplings to the others by the heat flux, and we gave that sum's delta function a Gaussian's standard deviation of 1.3 meV, which is four spacings of the lower half of the modes. The modes have Bose–Einstein statistics, and the structure is frozen at every temperature. Anharmonicity, the long free paths of sound waves, any electrons' heat and a film's interfaces are left out.", "known_error": "It usually reads low, and it failed its check on films. For about 55 bulk oxide glasses at room temperature, it gave a median 0.8 of the measured value, and 0.65 to 1.1 for eight in ten. About a quarter of those were measured as diffusivities, which we multiplied by our own heat capacities. For 19 oxide and nitride films the median was 0.8 too, but that range was 0.5 to 1.6, and it predicted the changes between one laboratory's films no better than assuming none. In–Zn and In–Ga–Zn oxides read 0.45 to 0.75, and no oxide of Hf or Zr could be checked. Other temperatures are nearly unchecked, and the cold values can be much lower still, as Si₃N₄'s was at 100 K.", "at_300_k_w_per_m_k": 0.769, "along_x_y_and_z_at_300_k_w_per_m_k": [0.777, 0.768, 0.763], "by_temperature_w_per_m_k": {"100 K": 0.333, "150 K": 0.48, "200 K": 0.603, "250 K": 0.698, "300 K": 0.769, "400 K": 0.862, "500 K": 0.916, "600 K": 0.948}}, "dielectric_response": {"method": "Perturbation theory in r²SCAN+rVV10 by our DFT code, on a shifted 2×2×2 mesh, with the ions' part from the harmonic modes at Γ. One soft mode can dominate that part in a cell.", "known_error": "These weren't themselves checked against measurements. In 356 oxide cells both constants were a median 2% above those of a method in VASP, whose static constant erred by about 25% against measured oxides. That one was 1.6 to 1.8 times too high for five of nine films with much La or Zr, and only 0.4 to 0.6 of the four highest measured constants, those of Nb₂O₅, SrTa₂O₆, LaLuO₃ and a bismuth borate.", "electronic_dielectric_constant": 5.01, "static_dielectric_constant": 22.0, "mean_born_charges_e": {"Al": 2.85, "Hf": 4.71, "N": -2.95, "O": -2.49}}, "run_times": ["r²SCAN+rVV10 relaxation, perturbation theory with a field and Allen–Feldman sums in our DFT code (101 atoms): 593 s on 16 vCPUs (AMD EPYC)."]}